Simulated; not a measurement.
{"formula": "Ta2Au", "space_group": "P4_2/mnm", "property": "surface energy and work function", "of": {"face": "(1 1 0)", "terminations": ["TaAu (out of TaAu2), with Ta2Au2 at 0.91 Å beneath it as cut", "Au (out of TaAu2), with Ta6Au2 at 1.45 Å beneath it as cut"]}, "method": {"name": "r²SCAN on a slab", "program": "dft", "known_error": "In our r²SCAN tests, work functions were 0.2 eV too low on average and up to 0.7 (37 faces of 16 crystals), and five elements' mean surface energies within 21% of measurement; compounds' are untested."}, "notes": ["The surface stress is rough: in our test on one face of a metal, it went from 0.8 to 1.9 N/m with the mesh and the thickness.", "The cut shares one plane's atoms unevenly between the two sides, and a face that ends in a whole plane can have very different values.", "The slab's two sides differ, so its energy and stress are their means, and any pair of numbers is in the order of the terminations.", "The slab is bare and stoichiometric. A learned potential (PET-OMat) chose its cut and starting positions, from which r²SCAN relaxed it, with its middle held. A reconstruction may have been missed, and no other thickness was tried.", "The values leave out spin–orbit coupling.", "The remaining notes are on the crystal's structure and ground state.", "A real form can lie above another if it is made at high pressure or temperature. DFT can also misrank two forms, as r²SCAN puts rutile above anatase, and hcp Co above bcc."], "structure": {"cell": {"a": 10.057, "c": 5.2}, "sites": [["Ta", "4f", 0.3957, 0.3957, 0], ["Ta", "8i", 0.1288, 0.4647, 0], ["Ta", "8j", 0.1828, 0.1828, 0.2499], ["Au", "2a", 0, 0, 0], ["Au", "8i", 0.0639, 0.7326, 0]], "relaxed_in": "r²SCAN", "starting_structure": "a calculated one from the Materials Project", "slab": {"atoms": 60, "thickness_A": 14.2, "surface_cell": {"a": 5.2, "b": 14.22, "gamma": 90.0}}}, "values": {"mean_surface_energy_J_per_m2": 2.38, "work_function_eV": [4.54, 4.68], "mean_tensile_surface_stress_averaged_over_directions_N_per_m": 2.1, "outer_atoms_move_out_from_slab_middle_A": [{"Au": -0.04, "Ta": -0.41}, {"Au": -0.1}]}, "ground_state": {"method": "r²SCAN", "program": "dft", "energy_above_hull_meV_per_atom": 71, "magnetic_order": "none"}, "notes_on_the_results": {"notes": ["The cut breaks 25.7 Ta–Ta (2.77 to 3.26 Å), 24.3 Ta–Au (2.77 to 3.10 Å) and 5.4 Au–Au (2.76 to 2.89 Å) bonds per nm², for the two new faces together.", "Another cut of this face gives 2.35 J/m², as the mean of its two sides.", "The remaining notes are on the crystal's structure and ground state.", "Another structure of this formula, one from OQMD in space group Fmmm, lies 38 meV per atom below the crystal."]}, "run_times": {"this_property": ["The learned potential PET-OMat, first guess at the structure, which DFT may not use (30 atoms): 12 s on 4 vCPUs (AMD EPYC).", "The learned potential PET-OMat, screening and relaxations of candidate slabs, 4 runs: from 38 s (at most 112 atoms, 1 face) to 2.6 min (at most 112 atoms, 8 faces) on 16 vCPUs, summing to 6.8 min.", "r²SCAN relaxation in a fixed cell (60 atoms, 21 k-points, cell with vacuum, 6 steps): 6 s on one H100 GPU.", "r²SCAN relaxation in a fixed cell, 2 runs (60 atoms, cell with vacuum): 92 s (16 k-points, 8 steps) and 3.1 min (21 k-points, 7 steps) on 16 vCPUs (AMD EPYC).", "r²SCAN single point, 5 runs: from 3.5 min (30 atoms, 468 k-points) to 4.6 min (30 atoms, 462 k-points) on 4 vCPUs, summing to 21 min.", "r²SCAN single point (60 atoms, 44 k-points, cell with vacuum): 7 s on one H100 GPU.", "r²SCAN relaxation in a fixed cell, 2 runs (60 atoms, cell with vacuum): 48 s (16 k-points, 6 steps) and 9.8 min (28 k-points, 8 steps) on 16 vCPUs.", "r²SCAN single point, 2 runs (60 atoms, cell with vacuum): 3.0 min (36 k-points) and 6.8 min (66 k-points) on 16 vCPUs (Intel Xeon).", "Together these used 9.9 vCPU-hours and 13 s of an H100.", "These runs were for 5 cuts of its faces together."]}}